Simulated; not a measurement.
{"formula": "La5PTe4", "space_group": "I4/mmm", "property": "optical response and colour of a metal", "method": {"name": "r²SCAN+rVV10", "program": "dft", "known_error": "In our tests on 21 metals, its reflectance near 633 nm missed the measured one by 4 percentage points in the median, but by 19 to 28 in copper, TiN and AuAl₂, and in an earlier test by 38 in VN."}, "notes": ["The spectrum is that of independent particles, without local fields or spin–orbit coupling. The free electrons' damping isn't calculated, but taken as 0.1 eV. The transitions between bands are smeared by 0.1 eV, and their lifetimes, which would smooth peaks and dips, are left out.", "A reflectance is a flat surface's at normal incidence, and the colour is that of its mirror reflection in daylight. They and ε are means over polarisations. The film is free-standing and has that mean ε, and the sunlight is AM1.5G. The sphere is far smaller than the wavelength, and a value for a range is a mean over photon energy. The dip is the lowest clear local minimum from 390 to 750 nm, and its place is only rough.", "r²SCAN+rVV10 misplaces the f levels of La, so the transitions from or to them are unreliable.", "The lowest plasmon is taken as the first energy at which ε₁ rises through zero with an ε₂ under 2, or under 5 if that zero is sharp. The strongest peak of energy loss can lie far higher. Over 8 eV ε₁ often grazes zero, so the plasmon can be many eV wide, and another zero could have counted. Its energy hasn't been tested against measurement."], "structure": {"cell": {"a": 4.502, "c": 32.069}, "sites": [["La", "2a", 0, 0, 0], ["La", "4e", 0, 0, 0.204], ["La", "4e", 0, 0, 0.4098], ["P", "2b", 0, 0, 0.5], ["Te", "4e", 0, 0, 0.101], ["Te", "4e", 0, 0, 0.3052]], "relaxed_in": "r²SCAN+rVV10", "starting_structure": "a calculated one from the Alexandria database"}, "values": {"unscreened_plasma_energy_of_free_electrons_eV": 3.81, "least_unscreened_plasma_energy_over_polarisations_eV": 2.82, "polarisation_of_plasmon_and_onset": "across c", "lowest_plasmon_eV": 10.43, "interband_onset_eV": null, "reflectance_percent": {"450 nm": 21, "550 nm": 19, "633 nm": 15, "650 nm": 14}, "permittivity_at_633_nm": {"ε1": 3.2, "ε2": 2.7}, "dip_in_reflectance": {"wavelength_nm": 670, "reflectance_percent": 13}, "interband_ε2": {"0.5 eV": 18, "0.75 eV": 16, "1 eV": 6.6, "1.25 eV": 3.3, "1.5 eV": 2.4, "2 eV": 2.7, "3 eV": 3.6, "5 eV": 9.5}, "colour_CIELAB": {"L*": 50, "a*": -4, "b*": -5, "C*": 6}, "sunlight_absorbed_by_an_opaque_piece_percent": 58, "daylight_through_a_10_nm_film_percent": 69, "width_of_hyperbolic_range_eV": 0.0, "absorption_of_a_small_sphere_in_water_um2_per_um3": {"400 to 700 nm": 12, "700 to 1350 nm": 23}, "mean_interband_ε2_from_800_to_2500_nm": 8.4}, "ground_state": {"method": "r²SCAN+rVV10", "program": "dft", "energy_above_hull_meV_per_atom": 36, "magnetic_order": "none"}, "notes_on_the_results": {"notes": ["The free electrons' plasma energy is 3.81 eV (4.2 across c and 2.8 along c). The plasmon is given for light polarised across c, where the crystal conducts best. That polarisation's ε₁ first rises through zero at 1.67 eV, but with an ε₂ of 2.3 that is too damped to count as a plasmon. With such a loss a zero counts only if its width is under a fifth of its energy, and this one's width is 0.39 eV. The lowest zero that is sharp, or has little loss, is the plasmon at 10.43 eV.", "Up to 8 eV, the mean ε₂ of the transitions between bands has a local peak of 10 at 4.8 eV. For light polarised across c, the ε₂ of the transitions between bands is already over 1 at 0.3 eV, the lowest energy that is looked at, so no onset is given. A clear window, in which it stays under 1 just above the plasmon, is looked for only where the plasmon lies under 5 eV.", "Between 0.5 and 5 eV, a small sphere of it in water absorbs with its most prominent peak at 1.43 eV, where its cross-section for each volume is 55 μm² per μm³ and ε is −3.3 + 2.3i for the polarisation that absorbs most. The sphere's plasmon needs ε₁ near −3.5 and a small ε₂.", "From 0.59 eV to 0.74 eV, ε₁ is negative for one polarisation and positive for another. But to count as hyperbolic it has to be larger in size than ε₂ in both, and no such range is 0.05 eV wide. Within that stretch it comes nearest at 0.64 eV, where ε is −50 + 18i across c and 5.6 + 24i along c."]}, "run_times": {"this_property": ["r²SCAN+rVV10 single point with independent-particle optics (10 atoms, 200 k-points, 211 bands, k·p interpolation between the k-points): 2.3 min on 4 vCPUs (AMD EPYC)."]}}